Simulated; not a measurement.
{"formula": "Ba2Pd2Bi", "space_group": "C2/c", "property": "optical response and colour of a metal", "method": {"name": "r²SCAN+rVV10", "program": "dft", "known_error": "In our tests on 21 metals, its reflectance near 633 nm missed the measured one by 4 percentage points in the median, but by 19 to 28 in copper, TiN and AuAl₂, and in an earlier test by 38 in VN."}, "notes": ["The spectrum is that of independent particles, without local fields or spin–orbit coupling. The free electrons' damping isn't calculated, but taken as 0.1 eV. The transitions between bands are smeared by 0.1 eV, and their lifetimes, which would smooth peaks and dips, are left out.", "A reflectance is a flat surface's at normal incidence, and the colour is that of its mirror reflection in daylight. They and ε are means over polarisations. The film is free-standing and has that mean ε, and the sunlight is AM1.5G. The sphere is far smaller than the wavelength, and a value for a range is a mean over photon energy. The dip is the lowest clear local minimum from 390 to 750 nm, and its place is only rough.", "The lowest plasmon is taken as the first energy at which ε₁ rises through zero with an ε₂ under 2, or under 5 if that zero is sharp. The strongest peak of energy loss can lie far higher. Over 8 eV ε₁ often grazes zero, so the plasmon can be many eV wide, and another zero could have counted. Its energy hasn't been tested against measurement."], "values": {"unscreened_plasma_energy_of_free_electrons_eV": 2.05, "least_unscreened_plasma_energy_over_polarisations_eV": 1.33, "polarisation_of_plasmon_and_onset": "in the direction in which the crystal conducts best", "lowest_plasmon_eV": 9.4, "interband_onset_eV": null, "reflectance_percent": {"450 nm": 40, "550 nm": 41, "633 nm": 43, "650 nm": 44}, "permittivity_at_633_nm": {"ε1": 3.5, "ε2": 13}, "dip_in_reflectance": {"wavelength_nm": 400, "reflectance_percent": 37}, "interband_ε2": {"0.5 eV": 35, "0.75 eV": 15, "1 eV": 14, "1.25 eV": 19, "1.5 eV": 16, "2 eV": 13, "3 eV": 9.8, "5 eV": 6.4}, "colour_CIELAB": {"L*": 70, "a*": 1, "b*": 1, "C*": 2}, "sunlight_absorbed_by_an_opaque_piece_percent": 55, "daylight_through_a_10_nm_film_percent": 37, "width_of_hyperbolic_range_eV": 0.0, "absorption_of_a_small_sphere_in_water_um2_per_um3": {"400 to 700 nm": 17, "700 to 1350 nm": 6.2}, "mean_interband_ε2_from_800_to_2500_nm": 18}, "structure": {"cell": {"a": 10.621, "b": 6.142, "c": 8.879, "beta": 103.96}, "sites": [["Ba", "8f", 0.1471, 0.1545, 0.1485], ["Pd", "8f", 0.1373, 0.3696, 0.492], ["Bi", "4e", 0, 0.6565, 0.25]], "relaxed_in": "r²SCAN+rVV10", "starting_structure": "a calculated one from the Alexandria database"}, "ground_state": {"method": "r²SCAN+rVV10", "program": "dft", "energy_above_hull_meV_per_atom": 90, "magnetic_order": "none"}, "notes_on_the_results": {"notes": ["The free electrons' plasma energy is 2.05 eV (2.6 at 19° from c, 2.0 at 33° from a and 1.3 along b). The plasmon is given for light polarised in the direction in which the crystal conducts best. That polarisation's ε₁ first rises through zero at 0.98 eV, but with an ε₂ of 15 that is too damped to count as a plasmon. The lowest zero that is sharp, or has little loss, is the plasmon at 9.40 eV.", "Up to 8 eV, the mean ε₂ of the transitions between bands has a local peak of 19 at 1.2 eV. For light polarised in the direction in which the crystal conducts best, the ε₂ of the transitions between bands is already over 1 at 0.3 eV, the lowest energy that is looked at, so no onset is given. A clear window, in which it stays under 1 just above the plasmon, is looked for only where the plasmon lies under 5 eV.", "At 633 nm, by axis, ε is −1.8 + 14i at 9° from c, 5.5 + 12i nearly perpendicular to the bc plane and 6.6 + 13i along b. Depending on the polarisation, the reflectance runs from 39 to 50%, a contrast of 11 points.", "The absorption of a small sphere of it in water has no strong, clear peak between 0.5 and 5 eV, but rises to 74 μm² per μm³ by 5 eV. The sphere's plasmon needs ε₁ near −3.5 and a small ε₂.", "From 1.45 eV to 2.45 eV, ε₁ is negative for one polarisation and positive for another, and that is the widest of several such stretches. But to count as hyperbolic it has to be larger in size than ε₂ in both, and no such range is 0.05 eV wide. Within that stretch it comes nearest at 2.16 eV, where ε is −2.3 + 11i at 17° from c and 6.2 + 9.7i at 31° from a."]}, "run_times": {"this_property": ["r²SCAN+rVV10 single point with independent-particle optics (10 atoms, 240 k-points, 189 bands, k·p interpolation between the k-points): 4.9 min on 16 vCPUs (Intel Xeon)."]}}